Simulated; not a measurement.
{"formula": "Tl3WI2Cl6", "space_group": "P-1", "property": "band gap", "method": {"name": "HSE06, without phonons or spin–orbit coupling", "program": "dft", "known_error": "In our one test on a magnet of a 4d or 5d metal HSE06's gap was about 2 eV wider than the measured one, and in 44 magnetic insulators of 3d metals it missed by 0.7 eV on average."}, "notes": ["Spin–orbit coupling, which is left out, may narrow or close this gap.", "In our tests on 202 insulators with thallium, it took 0.15 eV off the gap in the median, and up to 1.0.", "HSE06 with spin–orbit coupling isn't set up here for magnets.", "An atomic sphere holds only a third to three quarters of a 4d or 5d ion's spin.", "Coordinates of k are in the reciprocal axes of the conventional cell.", "The remaining notes are on the crystal's structure and ground state.", "The magnetic orders were compared without spin–orbit coupling, which is strong on W, and can change which is lowest.", "r²SCAN+U+rVV10 can choose the wrong magnetic order, or give one to a crystal that really has none.", "With a U, an order of the d orbitals can distort a crystal far more than it really does."], "caution": "The crystal's structure or ground state is in some doubt; see the notes after the results.", "values": {"band_gap_eV": 0.44, "gap_type": "direct", "valence_top_at": "zone-boundary point k = (0.5, 0, 0.5)", "conduction_bottom_at": "zone-boundary point k = (0.5, 0, 0.5)", "least_direct_gap_eV": 0.44, "band_gap_with_spin_orbit_eV": null, "sizes_of_the_largest_moments_within_atomic_spheres_μB": {"W": 0.61}}, "structure": {"cell": {"a": 5.785, "b": 7.733, "c": 8.902, "alpha": 74.11, "beta": 82.79, "gamma": 84.21}, "sites": [["Tl", "1a", 0, 0, 0], ["Tl", "1c", 0, 0.5, 0], ["Tl", "1f", 0.5, 0, 0.5], ["W", "1g", 0, 0.5, 0.5], ["I", "2i", 0.4751, 0.2065, 0.1028], ["Cl", "2i", 0.0901, 0.7252, 0.6171], ["Cl", "2i", 0.1856, 0.2687, 0.6916], ["Cl", "2i", 0.3386, 0.5304, 0.3374]], "relaxed_in": "r²SCAN+U+rVV10 (U = 3 eV on W)", "starting_structure": "a calculated one from the Alexandria database"}, "ground_state": {"method": "r²SCAN+U+rVV10", "program": "dft", "energy_above_hull_meV_per_atom": 122, "band_gap_eV": 0.0, "band_gap_with_spin_orbit_eV": 0.0, "magnetic_order": "ferromagnetic", "kind_of_order_is_decided_in_this_method": false}, "notes_on_the_results": {"notes": ["Both edges belong to the majority spin.", "The remaining notes are on the crystal's structure and ground state.", "The crystal's relaxation moved far from the starting structure.", "The crystal's relaxation began in space group C2/m with 12 atoms in the primitive cell, and didn't keep that symmetry.", "The magnetic order is undecided, since the lowest states are too close to rank with confidence.", "The crystal comes out as a metal with its U, which suits insulators: a U favours moments, and an order of charges or orbitals that would open a gap can be missed.", "Spin–orbit coupling takes the ground state's density of states at the Fermi level from 0.03 to 0.15 per eV per atom."]}, "run_times": {"this_property": ["HSE06 single point with band energies, 3 runs (12 atoms, 45 k-points, spin-polarised): from 33 s to 36 s (both of those: bands at 8 k-points) on 32 vCPUs (AMD EPYC), summing to 1.7 min.", "PBEsol+U single point, 6 runs (12 atoms, 8 k-points, spin-polarised): 5 to 7 s each on 4 vCPUs (AMD EPYC), summing to 36 s.", "PBEsol+U search for the lowest filling of the orbitals (12 atoms, 8 k-points, spin-polarised, light settings): 27 s on 4 vCPUs (AMD EPYC).", "Together these used 60 vCPU-minutes."]}}